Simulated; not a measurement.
{"step": "Si• + H₂ → Si–H + H", "site": "a dangling bond on Si, backed by three Si", "place": "0.8 Å into the Si from interface 2, Si(001) under SiO₂", "stack": "SiO₂ on Si(001) (model 3)", "series": ["a molecule that passivates one dangling bond and frees an H atom (at H110, a dangling bond on Si, backed by three Si) in a stack of SiO₂ on Si(001) (model 3), by the molecule", "the step X• + H₂ → X–H + H (X is the site's own atom), at the dangling bonds in a stack of SiO₂ on Si(001) (model 3)", "X• + H₂ → X–H + H (X is the site's own atom), at the dangling bond that H110 leaves in a stack of SiO₂ on Si(001) (model 3), and in stacks of the same bonding, by the channel's share of Ge"], "model": "The clean cell has 208 atoms and is 10.9 × 10.9 Å in the plane. It repeats 18 Å of Si and 12 Å of amorphous SiO₂, with no vacuum. In the plane the Si has r²SCAN's lattice constant (a = 5.444 Å). The film is one small, fully bonded network of about 2.2 g/cm³, which stands in for the glass. The channel's atoms with one, two and three bonds to O number 2, 5 and 2 at interface 1, and 2, 5 and 0 at interface 2. The cell is one of 48 networks that were annealed by switching bonds under a model of springs, with six H atoms on chosen sorts of site. The learned potential PET-MAD relaxed the lowest, and r²SCAN chose among eight for a low energy, a clean gap, a small field in the channel and a usual density. The cell was aged until 47 anneals and pushes with PET-MAD proposed nothing that r²SCAN put 0.01 eV lower. r²SCAN then relaxed its atoms and its period. A real interface has many local structures, and this is only one. The disorder of so small a cell leaves a built-in field of about 0.5 V/nm in the film, in HSE06, which shifts its levels with depth.", "method": "Plane-wave PAW DFT in our DFT code, with waves that fade out about a cutoff of 510 eV and end at 561, the one k-point (¼, ¼, ¼) and 0.01 eV of Gaussian smearing. A model of springs sketched routes for this step, with its possible partners and the sides from which they meet. A learned potential followed those, and proposed 2 routes. The meta-GGA r²SCAN took a single point at each one's top, and relaxed the ends of each, with all atoms free in a fixed lattice. It ran a climbing-image nudged elastic band of five inner images on 1 of them. The screened hybrid HSE06 then relaxed that route's ends and band again. The values in the double range-separated hybrid HISS and the long-range corrected hybrid LC-ωPBE are single points on HSE06's structures. The values in r²SCAN+rVV10 and the GGA RPBE are single points on r²SCAN's structures. The periodic images of each stage's fitted dipole are removed by this study's own model of layered dielectrics. Every functional's start, top and end were solved with a search for lower electronic states. This is one step at one site of one model, and another mechanism can be lower. The energies have no vibrations, tunnelling or temperature.", "known_errors": "Against 10 measured activation energies of H₂'s reaction with dangling bonds and of the H's loss, with zero-point terms, HSE06 was 0.35 eV off on average (16% of their size). That missed our marks, but beat predicting no change between like cases. The others' mean misses were: HISS 0.36 eV (17%), r²SCAN 0.39 eV (18%). At the Si and Ge of a channel, its barriers counted from H₂ in the gas were on average 0.33 eV too low (21%), and its energies to free an H atom 0.48 eV too high (18%). Some of the measured barriers count from H₂ dissolved in the oxide, which could move that first error by 0.1 eV (6%) either way. Those are all in Si, SiGe, SiC or SiO₂, and no other material's, passivant's or step's energy was checked. In 162 cases drawn at random, a wider search from another seed found a top over 0.1 eV lower in r²SCAN for 11, by up to 1.05 eV (65% of its barrier). In 124 cases, VASP's r²SCAN barrier on the same structures differed by 0.01 eV on average (0.9%). A site alone was relaxed once from the clean stack's structure, with no search for lower forms. ", "notes": ["In HSE06 the end lies under 0.03 eV below the top, and so is hardly a minimum.", "In r²SCAN the end reacted as it relaxed, so it was relaxed again with H209–H210 held apart, at about a learned potential's distance. It is no minimum, and energies that count from it depend on that distance.", "In r²SCAN the program warned that the band's barrier is doubtful.", "In r²SCAN no point of the path is higher than its end, which stands for the top."], "conventions": "The reaction energy is the end's less the start's. Each is this route's own local minimum, with the reactants or the products side by side, and their lowest form can lie well under it. Atoms keep their numbers in the clean stack, but for added ones and the site's own H, which follow those, and z runs across the layers. Each near atom is given in one periodic image, so a bond may cross the cell's edge. An IAO charge is an atom's charge in our DFT code's intrinsic atomic orbitals.", "bonds_in_HSE06": {"broken": ["H209–H210"], "formed": ["Si7–H209"]}, "barrier_eV": {"HSE06": 1.09, "HISS": 1.05, "LC-ωPBE": 0.98, "r²SCAN": 1.09, "r²SCAN+rVV10": 1.07, "RPBE": 1.22}, "reverse_barrier_eV": {"HSE06": 0.01, "HISS": 0.03, "LC-ωPBE": 0.04, "r²SCAN": 0.0, "r²SCAN+rVV10": 0.0, "RPBE": 0.0}, "reaction_energy_eV": {"HSE06": 1.08, "HISS": 1.02, "LC-ωPBE": 0.94, "r²SCAN": 1.09, "r²SCAN+rVV10": 1.07, "RPBE": 1.22}, "eV over the neutral dangling bond alone and H₂ in the gas": {"start": {"HSE06": 0.3, "HISS": 0.26, "LC-ωPBE": 0.3, "r²SCAN": 0.25, "r²SCAN+rVV10": 0.16, "RPBE": 0.55}, "top": {"HSE06": 1.38, "HISS": 1.3, "LC-ωPBE": 1.28, "r²SCAN": 1.33, "r²SCAN+rVV10": 1.23, "RPBE": 1.77}, "end": {"HSE06": 1.37, "HISS": 1.27, "LC-ωPBE": 1.24, "r²SCAN": 1.33, "r²SCAN+rVV10": 1.23, "RPBE": 1.77}}, "eV over the neutral passivated site alone and a free H atom": {"start": {"HSE06": -0.87, "HISS": -0.84, "LC-ωPBE": -0.73, "r²SCAN": -1.03, "r²SCAN+rVV10": -1.09, "RPBE": -0.85}, "top": {"HSE06": 0.21, "HISS": 0.21, "LC-ωPBE": 0.25, "r²SCAN": 0.05, "r²SCAN+rVV10": -0.02, "RPBE": 0.37}, "end": {"HSE06": 0.21, "HISS": 0.18, "LC-ωPBE": 0.21, "r²SCAN": 0.05, "r²SCAN+rVV10": -0.02, "RPBE": 0.37}}, "reaction_energy_between_the_separated_parts_eV": {"HSE06": 1.17, "HISS": 1.09, "LC-ωPBE": 1.03, "r²SCAN": 1.28, "r²SCAN+rVV10": 1.25, "RPBE": 1.4}, "agreement_of_the_functionals": {"spread_of_the_barrier": "0.24 eV, or 22% of HSE06's barrier", "all_give_the_reaction_energy_one_sign": true}, "paths": {"HSE06": {"distance_along_it_angstrom": [0.0, 0.57, 1.21, 1.52, 2.31, 2.91, 3.42], "uncorrected_energy_eV": [0.0, 0.03, 0.01, 0.01, 0.26, 1.09, 1.08], "lengths_angstrom": {"Si7–H209": [3.06, 2.85, 2.56, 2.45, 1.92, 1.5, 1.48], "H209–H210": [0.74, 0.74, 0.74, 0.74, 0.79, 1.62, 2.06]}}, "r²SCAN": {"distance_along_it_angstrom": [0.0, 0.54, 1.12, 1.51, 2.09, 2.64, 3.24], "uncorrected_energy_eV": [0.0, 0.02, 0.02, 0.01, 0.12, 1.04, 1.09], "lengths_angstrom": {"Si7–H209": [3.07, 2.84, 2.59, 2.45, 2.12, 1.55, 1.48], "H209–H210": [0.74, 0.74, 0.74, 0.74, 0.76, 1.39, 2.09]}}}, "hydrogen's_vibrations_in_r²SCAN": {"moving_atoms_with_all_others_held": ["H209", "H210"], "harmonic_modes_per_cm": {"start": [191, 218, 266, 432, 478, 4414], "top": [96, 402, 453, 562, 617, 2183], "end": [96, 402, 453, 562, 617, 2183], "H₂ in the gas": [4437]}, "zero_point_energy_to_add_eV": {"barrier": {"H": -0.104, "D": -0.074}, "top_over_H₂_in_the_gas": {"H": -0.01, "D": -0.01}, "reverse_barrier": {"H": 0.0, "D": 0.0}, "reaction_energy": {"H": -0.104, "D": -0.074}}}, "rates": {"about": "Estimates as (kT/h) exp(−barrier/kT), with any zero-point term above, and with no entropy or tunnelling. They are for atoms that already lie as at that end, so the supply of a reactant isn't in them. A barrier under 0.15 eV has none, nor has a path with no top between its ends, or an end that is held or that lies over a dip. The isotope ratio is from the harmonic partition functions of the modes above. An error of 0.1 eV is a factor of 18 at 125 °C, and of 6 at 400 °C.", "forward at 125 °C": {"log10_per_second": {"HSE06": 0.4, "HISS": 0.9, "LC-ωPBE": 1.8}, "spread_in_decades": 1.4}, "forward at 400 °C": {"log10_per_second": {"HSE06": 5.8, "HISS": 6.1, "LC-ωPBE": 6.6}, "spread_in_decades": 0.8}}, "electrons_in_HSE06": {"gap of Si, eV": 1.13, "start": {"iao_charges": {"H209": 0.03, "H210": -0.03, "Si7": -0.02}, "hirshfeld_spins": {"Si7": 0.54}, "localised orbitals over the valence edge of Si": [{"eV": -0.18, "spin": "up", "filling": 1.0, "largest_shares": {"Si7": 0.36}}, {"eV": 1.25, "spin": "down", "filling": 0.0, "largest_shares": {"Si7": 0.28, "Si8": 0.05}}]}, "top": {"iao_charges": {"H209": -0.07, "H210": -0.01, "Si7": 0.1}, "hirshfeld_spins": {"H210": 0.68}}, "end": {"iao_charges": {"H209": -0.07, "H210": 0.0, "Si7": 0.1}, "hirshfeld_spins": {"H210": 0.74}}}, "ends_in_HSE06": {"start": [{"atom": "H209", "bonds_angstrom": {"H210": 0.742}}, {"atom": "H210", "bonds_angstrom": {"H209": 0.742}}, {"atom": "Si7", "bonds_angstrom": {"Si15": 2.34, "Si16": 2.343, "Si8": 2.409}, "bond_angles_degrees": [110.0, 110.9, 111.6]}], "end": [{"atom": "H209", "bonds_angstrom": {"Si7": 1.48}}, {"atom": "H210", "bonds_angstrom": {}}, {"atom": "Si7", "bonds_angstrom": {"H209": 1.48, "Si15": 2.36, "Si16": 2.373, "Si8": 2.421}, "bond_angles_degrees": [104.4, 108.3, 108.3, 108.9, 111.9, 114.6]}]}, "near_atoms_in_HSE06_angstrom": {"start": {"H210": [-0.28, -0.17, 0.23], "H209": [0.27, 0.26, -0.01], "O159": [-0.45, 0.44, -2.46], "O185": [1.57, 1.79, 1.2], "O146": [1.84, -1.97, -0.35], "O170": [-1.47, 2.23, -0.62], "O186": [-0.75, -2.59, -0.15], "Si7": [-0.35, -0.44, 2.91], "Si116": [0.59, -2.77, -1.02], "Si140": [-1.52, 1.61, -2.13], "O167": [-2.96, -1.14, -0.49], "O194": [0.31, -2.12, -2.48], "Si8": [1.32, 1.3, 2.77], "Si118": [0.2, -0.75, -3.34], "Si128": [-2.34, -2.52, 0.09], "Si129": [2.66, 2.81, 0.55], "O175": [-2.61, -2.6, 1.69], "Si15": [-2.27, 0.39, 3.96], "Si16": [0.49, -2.32, 4.02], "Si23": [-1.0, 1.74, 5.41], "Si24": [1.89, -1.02, 5.39]}, "top, those over 0.1 Å from the start": {"H210": [0.0, 0.0, 0.0], "H209": [-0.61, -0.65, 1.36]}, "end, those over 0.1 Å from the start": {"H210": [0.44, 0.14, -0.15], "H209": [-0.67, -0.68, 1.38], "Si7": [-0.38, -0.43, 2.81]}}, "run_times": ["r²SCAN relaxation in our DFT code (208 atoms): 37 s on 16 vCPUs (AMD EPYC).", "r²SCAN single point with a search for lower states in our DFT code, 4 runs (207 to 209 atoms): 67 to 92 s each on 16 vCPUs (AMD EPYC).", "sketches of the reaction's routes from a model of springs: 6 s on 2 vCPUs (AMD EPYC).", "searches for saddles and their ends with a learned potential, and not DFT (209 atoms): 34 s on one shared H100.", "r²SCAN single point in our DFT code, 2 runs (209 atoms): 39 to 40 s each on 16 vCPUs (AMD EPYC).", "r²SCAN relaxation of a reaction's end in our DFT code, 6 runs (207 to 209 atoms): 65 to 291 s each on 16 vCPUs (AMD EPYC).", "r²SCAN elastic band in our DFT code (209 atoms): 728 s on 16 vCPUs (AMD EPYC).", "HSE06 relaxation in our DFT code (208 atoms): 17 s on one H200.", "HSE06 single point with a search for lower states in our DFT code, 3 runs (208 to 209 atoms): 27 to 31 s each on one H200.", "HSE06 relaxation of a reaction's end in our DFT code, 2 runs (209 atoms): 17 to 19 s each on one H200.", "HSE06 elastic band in our DFT code (209 atoms): 116 s on one H200.", "HSE06 single point with a search for lower states in our DFT code, 2 runs (207 to 209 atoms): 27 to 34 s each on one H100.", "HSE06 relaxation of a reaction's end in our DFT code (207 atoms): 22 s on one H100.", "HISS single point with a search for lower states in our DFT code, 4 runs (207 to 209 atoms): 41 to 50 s each on one H200.", "HISS single point with a search for lower states in our DFT code (209 atoms): 53 s on one H100.", "RPBE single point with a search for lower states in our DFT code, 4 runs (207 to 209 atoms): 53 to 92 s each on 16 vCPUs (AMD EPYC).", "r²SCAN+rVV10 single point with a search for lower states in our DFT code, 4 runs (207 to 209 atoms): 80 to 114 s each on 16 vCPUs (AMD EPYC).", "LC-ωPBE single point with a search for lower states in our DFT code, 5 runs (207 to 209 atoms): 53 to 64 s each on one H200.", "r²SCAN displacements of hydrogen in our DFT code, 2 runs (209 atoms): 307 to 333 s each on 16 vCPUs (AMD EPYC)."]}